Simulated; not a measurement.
{"formula": "YbRh3C", "space_group": "Pm-3m", "property": "altermagnetism and spin splitting", "method": {"name": "r²SCAN", "program": "dft", "known_error": "Its classing of a given order agreed with a second analysis for all 137 antiferromagnets in our tests, so it is as sure as the calculated order and structure."}, "notes": ["These values belong to the calculated collinear order, which may well not be the real one, and another order would have others.", "The values leave out spin–orbit coupling.", "The remaining notes are on the crystal's structure and ground state.", "r²SCAN binds trivalent Yb too weakly, by about 0.6 eV for each Yb atom beyond its usual error, and divalent YbCl₂ by 0.4, in our tests against measurement. It also puts Yb's filled 4f levels too high, which narrows the gap of a compound of divalent Yb or closes it.", "r²SCAN can give a metal moments that are too large, or that the real one lacks, and can choose the wrong order."], "caution": "The crystal's structure or ground state is in some doubt; see the notes after the results.", "structure": {"cell": {"a": 4.132}, "sites": [["Yb", "1a", 0, 0, 0], ["Rh", "3c", 0, 0.5, 0.5], ["C", "1b", 0.5, 0.5, 0.5]], "relaxed_in": "r²SCAN", "starting_structure": "a calculated one from the Materials Project"}, "values": {"is_altermagnet": false, "largest_spin_moment_within_a_sphere_μB": 0.6}, "ground_state": {"method": "r²SCAN", "program": "dft", "energy_above_hull_meV_per_atom": 0, "magnetic_order": "antiferromagnetic", "kind_of_order_is_decided_in_this_method": false}, "notes_on_the_results": {"notes": ["In the calculated order, spins are opposed in 2/3 of the Yb–Yb pairs at 4.13 Å and in 2/3 at 5.84 Å. The real crystal's pattern can be another.", "It isn't an altermagnet, since a translation takes one spin's atoms to the other's, which makes the two spins' bands the same at every k-point. None of the orders that were searched is one.", "The remaining notes are on the crystal's structure and ground state.", "The magnetic order is undecided, since the states that were compared may fill their orbitals differently."]}}